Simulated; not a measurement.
{"material": "amorphous SiO₂/largely crystalline HfO₂ with an oxide layer of 75% Sn and 25% Tm", "family": "dipole layers between amorphous silica and largely crystalline hafnia", "design": {"dopant": "Sn", "codopant": "Tm", "share": 25}, "added_cations_1e14_per_cm2": {"Sn": 5.44, "Tm": 1.81}, "method": "Learned potentials made this structure. NEP89 quenched the two films, and PET-MAD relaxed them, and then, with every mass set to 25 u, melted the middle of the stack at 5000 K, held it at 3200 K for 4.5 ps, cooled it to 1400 K in 9 ps and then to 100 K, and relaxed it. r²SCAN in our DFT code at 500 eV (PAW, Γ point, dipole correction) then relaxed it for up to 12 steps, towards 0.12 eV/Å. Atoms tagged 0 stayed where the potentials put them, and those tagged 2 moved as one body. The undoped stacks' and crystalline oxides' values were calculated beforehand in our DFT code, with the same PAW files. A threshold shift is the vacuum step of a blank, which is the same stack with a layer of HfO₂, less this stack's. The learned potential is poor for open 4f shells, so it melted Lu in place of Tm, and only the DFT relaxation tells the two apart. There Tm is trivalent, with its 4f electrons held in the core, so their levels are left out of the gap.", "check_against_measurements": "This method missed its check: for six elements, differences between mean shifts were 0.32 V off, where 0.25 was allowed and predicting no change gives 0.44. That supports a large change's direction, and not its size. The other quantities are unchecked. No measured shift was compared for Sn. No measured shift was compared for Tm.", "limits": "There is no silicon channel, gate metal or fixed charge, and the layer was put at the interface by hand. The potentials have no explicit long-range electrostatics. PET-MAD's energies favour large dipoles more than r²SCAN's do, so it probably exaggerates differences between layers. The slab's free faces can set its gap. The melt's height is fixed by an assumed volume for each oxide, which the added thickness mostly repeats.", "note": "This is one small glass. Its step scatters from glass to glass by 0.6 to 1.2 V, depending on the layer, so only the mean of many is a prediction. A state's shares are as our DFT code divides it among the atoms, and another division would give other shares.", "caution": "Some of these results are doubtful; see the notes after them.", "zero_of_the_shifts": "The blank only adds HfO₂ to HfO₂, which should shift nothing, yet its vacuum step lies 0.26 ± 0.05 V from that of the stack with no layer, for an unknown cause. So the zero of these shifts is unsure by about that much, and those from the blank were mostly more negative than the measured ones. This layer's mean shift is negative from the blank and positive from the stack with no layer, so the calculation doesn't show which way it moves a threshold.", "threshold_shift_of_all_cells_V": {"mean": -0.07, "standard_error": 0.075, "cells": 117, "mean_from_the_stack_with_no_layer": 0.19}, "r2SCAN": {"vacuum_step_hafnia_less_silica_eV": -0.64, "slab_gap_eV": 2.78, "highest_filled_state_shares": {"O": 0.95, "Si": 0.0, "Hf": 0.04, "Tm": 0.0, "Sn": 0.0}, "lowest_empty_state_shares": {"O": 0.59, "Si": 0.03, "Hf": 0.06, "Tm": 0.01, "Sn": 0.31}, "threshold_shift_V": -0.276, "largest_force_left_eV_per_angstrom": 0.083, "dopants": {"Sn": {"effective_coordination_number": 5.07, "oxygen_bond_angstrom": 2.041, "share_of_its_oxygens_on_Si": 0.37, "share_of_its_oxygens_on_Hf": 0.74}, "Tm": {"effective_coordination_number": 4.66, "oxygen_bond_angstrom": 2.207, "share_of_its_oxygens_on_Si": 0.2, "share_of_its_oxygens_on_Hf": 0.8}}, "Si_O_Si_bridges": 42, "oxygens_on_one_Si": 13, "O_O_bonds": 0}, "structure_from_the_learned_potentials": {"cell_angstrom": [10.5, 10.5, 30.0], "elements": "O O O O O O O O O O Si O O Si O Si O Si Si Si O O Si O Si Si O O O O O O O O O Si Si Si Si O O O O Si Si Si Si O O O O O O Si O Si Si Si O Si Si O O O Si O O O O O O O O O Hf O O Hf O O O O Hf Hf O Hf Hf O O O O O O O Hf Hf Hf O O O Hf O O O O Hf O O O O O Hf Hf O O O O Hf O O O Hf Hf O O Hf Hf O O O Hf O Hf O O Hf Hf O Hf O Hf O O O O Tm O O Sn O O Sn O O O O O O Sn O O Tm O Sn O Sn Sn", "tags": "11111101011001100110110011000111111010000000110010101101010001010100000021221212222211112112111112211221111222121222221121212211222221111121221111111111111111111111111", "positions_angstrom": [[8.555, 7.288, 10.912], [0.252, 9.435, 15.979], [9.566, 8.45, 13.31], [1.145, 0.507, 10.419], [9.744, 5.177, 11.575], [6.941, 0.412, 14.79], [4.453, 9.65, 7.143], [4.896, 9.176, 13.189], [8.537, 1.467, 6.694], [7.339, 9.088, 12.498], [3.215, 5.707, 12.101], [7.376, 3.233, 5.382], [0.946, 4.693, 7.383], [5.497, 4.582, 13.763], [5.724, 0.03, 10.942], [6.876, 3.673, 9.305], [5.668, 2.308, 6.906], [2.637, 1.009, 13.102], [1.452, 2.076, 10.686], [7.638, 4.477, 6.422], [7.502, 4.783, 10.317], [6.958, 2.122, 9.824], [7.037, 1.801, 6.167], [3.736, 7.984, 9.202], [1.052, 10.306, 17.205], [10.317, 10.256, 9.902], [4.227, 7.091, 6.795], [0.634, 2.072, 6.975], [2.06, 8.692, 7.277], [9.323, 9.847, 11.085], [1.799, 5.017, 11.844], [4.04, 5.808, 10.706], [5.488, 4.395, 15.435], [3.934, 1.098, 14.069], [2.365, 0.911, 16.982], [10.15, 5.696, 7.407], [8.784, 8.554, 11.917], [1.544, 3.213, 7.713], [5.978, 0.838, 9.554], [6.539, 0.26, 5.79], [0.088, 8.867, 9.109], [5.784, 6.479, 8.772], [7.687, 3.846, 7.92], [4.573, 2.698, 8.032], [5.879, 9.208, 11.857], [4.791, 7.004, 9.933], [0.469, 8.68, 7.527], [9.09, 5.178, 6.282], [5.596, 7.892, 10.999], [5.279, 3.87, 8.947], [7.698, 2.508, 16.976], [10.352, 9.984, 6.751], [0.285, 2.819, 11.516], [3.273, 8.718, 13.258], [9.738, 0.863, 8.882], [0.4, 4.27, 12.233], [5.798, 6.813, 7.165], [8.833, 5.759, 10.391], [4.536, 1.378, 8.988], [9.944, 0.983, 7.281], [3.575, 8.362, 7.613], [6.147, 6.074, 13.593], [6.461, 5.6, 6.336], [1.37, 1.392, 14.083], [6.073, 9.755, 7.006], [2.7, 1.965, 11.762], [9.519, 5.755, 8.9], [6.605, 8.215, 6.854], [3.15, 3.108, 7.372], [6.627, 10.364, 8.422], [1.504, 2.949, 9.3], [10.481, 7.232, 7.01], [4.658, 1.406, 22.801], [2.829, 3.673, 16.297], [1.156, 8.127, 24.191], [1.153, 9.381, 22.608], [6.422, 10.443, 20.975], [6.405, 5.542, 23.09], [5.309, 1.463, 16.51], [1.158, 6.656, 22.803], [6.404, 4.168, 24.561], [8.152, 9.383, 22.608], [9.906, 5.544, 23.091], [4.658, 2.875, 24.192], [3.051, 6.563, 16.64], [1.333, 4.379, 20.421], [4.932, 10.38, 15.334], [9.844, 5.082, 20.928], [8.155, 6.658, 22.801], [8.779, 4.625, 18.662], [4.466, 0.761, 19.084], [1.159, 4.13, 22.611], [10.236, 7.972, 20.152], [5.141, 3.557, 18.278], [4.204, 4.861, 17.026], [1.099, 9.289, 20.548], [6.299, 1.789, 18.616], [2.908, 1.728, 24.618], [2.905, 4.169, 24.569], [4.864, 9.088, 16.853], [10.242, 5.304, 15.33], [9.901, 1.729, 24.618], [2.908, 6.979, 24.619], [7.257, 10.35, 18.365], [8.314, 2.182, 19.456], [3.717, 7.723, 18.231], [6.475, 5.341, 20.893], [6.405, 9.419, 24.566], [8.156, 1.411, 22.792], [4.656, 6.658, 22.799], [2.05, 8.864, 17.468], [9.903, 0.293, 23.092], [4.692, 4.395, 20.278], [6.404, 6.977, 24.618], [9.906, 6.979, 24.617], [4.662, 9.382, 22.606], [4.653, 4.13, 22.61], [2.905, 0.293, 23.091], [2.748, 0.282, 20.946], [0.769, 2.752, 19.155], [1.155, 1.406, 22.808], [4.594, 9.77, 20.497], [4.657, 8.127, 24.19], [9.984, 0.017, 21.019], [2.906, 9.42, 24.56], [8.156, 2.877, 24.187], [7.951, 4.001, 20.505], [8.314, 5.176, 15.25], [8.156, 4.135, 22.605], [6.41, 1.726, 24.615], [8.155, 8.128, 24.192], [9.904, 4.171, 24.562], [6.408, 0.29, 23.09], [2.97, 5.36, 21.08], [6.182, 2.858, 20.4], [6.729, 8.544, 17.74], [9.822, 6.408, 18.858], [0.23, 4.06, 13.811], [1.156, 2.879, 24.195], [2.933, 8.436, 19.968], [2.907, 5.541, 23.095], [9.901, 9.42, 24.563], [10.364, 6.709, 16.9], [0.075, 3.682, 16.485], [6.39, 3.235, 13.484], [8.861, 9.64, 14.841], [5.807, 6.56, 17.022], [8.119, 7.709, 18.854], [6.639, 2.414, 15.308], [0.998, 0.022, 18.875], [0.97, 6.587, 14.451], [1.472, 2.375, 15.787], [4.037, 4.694, 13.091], [3.052, 3.101, 20.117], [1.163, 5.71, 19.04], [10.421, 1.155, 16.819], [4.136, 5.82, 18.866], [3.045, 8.834, 14.846], [9.553, 2.714, 17.969], [3.095, 7.256, 12.622], [7.6, 8.271, 15.8], [8.298, 9.473, 20.347], [2.483, 9.947, 12.56], [1.55, 7.739, 15.883], [5.398, 8.363, 19.299], [2.507, 1.482, 19.158], [6.879, 6.434, 15.395]]}, "structure_after_r2SCAN": {"cell_angstrom": [10.5, 10.5, 30.0], "elements": "O O O O O O O O O O Si O O Si O Si O Si Si Si O O Si O Si Si O O O O O O O O O Si Si Si Si O O O O Si Si Si Si O O O O O O Si O Si Si Si O Si Si O O O Si O O O O O O O O O Hf O O Hf O O O O Hf Hf O Hf Hf O O O O O O O Hf Hf Hf O O O Hf O O O O Hf O O O O O Hf Hf O O O O Hf O O O Hf Hf O O Hf Hf O O O Hf O Hf O O Hf Hf O Hf O Hf O O O O Tm O O Sn O O Sn O O O O O O Sn O O Tm O Sn O Sn Sn", "tags": "11111101011001100110110011000111111010000000110010101101010001010100000021221212222211112112111112211221111222121222221121212211222221111121221111111111111111111111111", "positions_angstrom": [[8.545, 7.28, 10.875], [0.236, 9.449, 15.85], [9.608, 8.444, 13.238], [1.125, 0.498, 10.426], [9.725, 5.17, 11.587], [6.908, 0.432, 14.655], [4.453, 9.65, 7.143], [4.903, 9.156, 13.157], [8.537, 1.467, 6.694], [7.352, 9.056, 12.494], [3.191, 5.702, 12.047], [7.376, 3.233, 5.382], [0.946, 4.693, 7.383], [5.485, 4.567, 13.628], [5.746, 0.026, 10.94], [6.876, 3.673, 9.305], [5.668, 2.308, 6.906], [2.646, 1.001, 13.001], [1.434, 2.07, 10.666], [7.638, 4.477, 6.422], [7.5, 4.78, 10.315], [6.961, 2.121, 9.815], [7.037, 1.801, 6.167], [3.736, 7.984, 9.202], [1.06, 10.336, 17.035], [10.304, 10.253, 9.897], [4.227, 7.091, 6.795], [0.634, 2.072, 6.975], [2.06, 8.692, 7.277], [9.271, 9.856, 11.047], [1.779, 5.018, 11.75], [4.043, 5.793, 10.668], [5.512, 4.38, 15.295], [3.932, 1.121, 13.968], [2.368, 0.928, 16.779], [10.15, 5.696, 7.407], [8.788, 8.538, 11.875], [1.544, 3.213, 7.713], [5.978, 0.838, 9.554], [6.539, 0.26, 5.79], [0.088, 8.867, 9.109], [5.784, 6.479, 8.772], [7.687, 3.846, 7.92], [4.573, 2.698, 8.032], [5.895, 9.197, 11.842], [4.79, 7.002, 9.927], [0.469, 8.68, 7.527], [9.09, 5.178, 6.282], [5.612, 7.888, 10.977], [5.279, 3.87, 8.947], [7.707, 2.538, 16.795], [10.352, 9.984, 6.751], [0.256, 2.808, 11.482], [3.272, 8.721, 13.173], [9.738, 0.863, 8.882], [0.408, 4.258, 12.195], [5.798, 6.813, 7.165], [8.83, 5.747, 10.388], [4.536, 1.378, 8.988], [9.944, 0.983, 7.281], [3.575, 8.362, 7.613], [6.116, 6.064, 13.43], [6.461, 5.6, 6.336], [1.352, 1.354, 13.946], [6.073, 9.755, 7.006], [2.712, 1.988, 11.688], [9.519, 5.755, 8.9], [6.605, 8.215, 6.854], [3.15, 3.108, 7.372], [6.627, 10.364, 8.422], [1.504, 2.949, 9.3], [10.481, 7.232, 7.01], [4.677, 1.482, 22.612], [2.849, 3.669, 16.113], [1.175, 8.203, 24.002], [1.172, 9.457, 22.419], [6.426, 10.526, 20.765], [6.423, 5.619, 22.902], [5.308, 1.49, 16.392], [1.177, 6.732, 22.614], [6.423, 4.244, 24.372], [8.171, 9.459, 22.419], [9.924, 5.62, 22.902], [4.676, 2.952, 24.004], [3.053, 6.58, 16.481], [1.359, 4.428, 20.242], [4.893, 10.402, 15.253], [9.857, 5.169, 20.724], [8.174, 6.735, 22.612], [8.779, 4.642, 18.496], [4.463, 0.794, 18.896], [1.177, 4.206, 22.422], [10.257, 8.03, 19.989], [5.16, 3.587, 18.115], [4.214, 4.874, 16.866], [1.102, 9.354, 20.376], [6.301, 1.809, 18.461], [2.926, 1.804, 24.43], [2.924, 4.245, 24.38], [4.848, 9.068, 16.716], [10.238, 5.34, 15.238], [9.92, 1.806, 24.429], [2.926, 7.056, 24.43], [7.246, 10.352, 18.16], [8.314, 2.181, 19.281], [3.691, 7.734, 18.102], [6.502, 5.389, 20.697], [6.424, 9.496, 24.377], [8.175, 1.487, 22.604], [4.674, 6.734, 22.61], [2.031, 8.883, 17.332], [9.922, 0.369, 22.903], [4.713, 4.437, 20.106], [6.423, 7.053, 24.429], [9.924, 7.055, 24.428], [4.68, 9.458, 22.417], [4.671, 4.207, 22.421], [2.924, 0.37, 22.902], [2.76, 0.356, 20.756], [0.775, 2.786, 19.0], [1.173, 1.482, 22.619], [4.608, 9.811, 20.318], [4.676, 8.203, 24.002], [10.001, 0.092, 20.83], [2.925, 9.496, 24.371], [8.174, 2.953, 23.998], [7.95, 4.026, 20.337], [8.324, 5.236, 15.01], [8.174, 4.211, 22.416], [6.429, 1.802, 24.427], [8.173, 8.204, 24.003], [9.923, 4.247, 24.373], [6.427, 0.367, 22.901], [2.989, 5.408, 20.889], [6.194, 2.901, 20.236], [6.727, 8.53, 17.595], [9.823, 6.434, 18.76], [0.326, 4.019, 13.778], [1.174, 2.955, 24.006], [2.936, 8.496, 19.821], [2.925, 5.617, 22.907], [9.919, 9.497, 24.374], [10.334, 6.731, 16.774], [0.101, 3.725, 16.382], [6.36, 3.217, 13.329], [8.844, 9.706, 14.709], [5.839, 6.542, 16.848], [8.129, 7.736, 18.71], [6.613, 2.416, 15.159], [0.994, 0.08, 18.695], [0.97, 6.591, 14.321], [1.452, 2.413, 15.607], [3.988, 4.681, 13.04], [3.067, 3.15, 19.916], [1.185, 5.759, 18.86], [10.413, 1.191, 16.638], [4.151, 5.846, 18.689], [2.99, 8.876, 14.742], [9.554, 2.736, 17.812], [3.087, 7.256, 12.549], [7.582, 8.298, 15.636], [8.312, 9.545, 20.16], [2.536, 9.95, 12.427], [1.526, 7.747, 15.759], [5.392, 8.372, 19.143], [2.512, 1.518, 18.982], [6.876, 6.469, 15.204]]}, "notes_on_the_results": {"known_limit": "Where our DFT code holds a lanthanide's 4f shell in the core, it uses pslibrary's PAW files with an added f projector. That projector was set by agreement with VASP, so a repeat in VASP isn't wholly independent. "}, "run_times": ["melt and quench of 2 cells with the learned potential PET-MAD, 64 runs (167 atoms): 2,134 to 5,450 s each on 4 vCPUs (AMD EPYC, Intel Xeon).", "r²SCAN relaxation in our DFT code, 127 runs (167 atoms): 148 to 1,973 s each on 16 vCPUs (AMD EPYC, Intel Xeon).", "HSE06 single point in our DFT code, 4 runs (167 atoms): 492 to 807 s each on 16 vCPUs (AMD EPYC)."]}